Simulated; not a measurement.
{"formula": "V2Br3Cl3", "space_group": "P1", "property": "band gap", "method": {"name": "HSE06, without phonons or spin–orbit coupling", "program": "dft", "known_error": "In our tests on 44 magnetic insulators of 3d metals, HSE06 missed the measured gap, mostly an edge of absorption, by 0.7 eV on average, and was usually too wide."}, "notes": ["Whether the gap is direct is judged in the zone of the magnetic cell, which is twice as large as the crystal's primitive cell and folds its bands.", "Excitations within a partly filled d shell can absorb light far below this gap.", "The remaining notes are on the crystal's structure and ground state.", "r²SCAN+U+rVV10 can choose the wrong magnetic order, or give one to a crystal that really has none.", "With a U, an order of the d orbitals can distort a crystal far more than it really does."], "caution": "The crystal's structure or ground state is in some doubt; see the notes after the results.", "values": {"band_gap_eV": 2.79, "gap_type": "direct", "least_direct_gap_eV": 2.79, "sizes_of_the_largest_moments_within_atomic_spheres_μB": {"V": 1.73}}, "structure": {"cell": {"a": 6.045, "b": 6.238, "c": 6.357, "alpha": 118.8, "beta": 90.72, "gamma": 90.28}, "sites": [["V", "1a", 0, 0, 0], ["V", "1a", 0.4966, 0.0002, 0.0004], ["Br", "1a", 0.2444, 0.3235, 0.3154], ["Br", "1a", 0.7431, 0.9863, 0.3118], ["Br", "1a", 0.7522, 0.6783, 0.6873], ["Cl", "1a", 0.2468, 0.7055, 0.0035], ["Cl", "1a", 0.254, 0.0124, 0.7125], ["Cl", "1a", 0.7492, 0.2916, 0.9947]], "relaxed_in": "r²SCAN+U+rVV10 (U = 1 eV on V)", "starting_structure": "a calculated one from the Open Quantum Materials Database"}, "ground_state": {"method": "r²SCAN+U+rVV10", "program": "dft", "energy_above_hull_meV_per_atom": 37, "band_gap_eV": 1.49, "magnetic_order": "antiferromagnetic"}, "notes_on_the_results": {"notes": ["The remaining notes are on the crystal's structure and ground state.", "The crystal's relaxation began in space group Pm with 8 atoms in the primitive cell, and didn't keep that symmetry."]}, "run_times": {"this_property": ["HSE06 single point with band energies (16 atoms, 18 k-points, bands at 6 k-points, spin-polarised): 90 s on 16 vCPUs (Intel Xeon)."]}}